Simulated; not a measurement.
{"formula": "Ca6Ga5", "space_group": "Immm", "property": "Bader charges", "method": {"name": "r²SCAN, with Bader's analysis of the density", "program": "our DFT code", "known_error": "In our tests on over 100 crystals, our DFT code's and VASP's mean charges of an element differed by 0.01 e in the median, and by about 0.3 e at most, in perchlorates, where our DFT code's match a calculation with all the electrons."}, "notes": ["Sites are numbered by element in the order of the structure's list, and are given only where an element's atoms differ by 0.05 e or more.", "A Bader charge is not an oxidation state: in a salt it's usually smaller, and in an alloy it also counts how the atoms share the space.", "Our own script averages the atoms' charges, and gives any maximum of the density on a bond between two like atoms of a non-metal or metalloid to those atoms.", "Electrons between the atoms, as in an electride, count as an atom's unless the density has a maximum there."], "structure": {"cell": {"a": 5.124, "b": 7.347, "c": 15.439}, "sites": [["Ca", "4g", 0, 0.2486, 0], ["Ca", "8l", 0, 0.2495, 0.3364], ["Ga", "2b", 0, 0.5, 0.5], ["Ga", "4i", 0, 0, 0.1719], ["Ga", "4j", 0.5, 0, 0.3284]], "relaxed_in": "r²SCAN", "starting_structure": "a calculated one from the Alexandria database"}, "values": {"mean_charges_e": {"Ca": 1.29, "Ga": -1.55}, "charges_of_unlike_sites_e": {"Ga1": -1.93, "Ga2": -1.21, "Ga3": -1.69}, "mean_basin_volumes_Å3": {"Ca": 16.1, "Ga": 38.8}}, "ground_state": {"method": "r²SCAN", "program": "our DFT code", "energy_above_hull_meV_per_atom": 78, "magnetic_order": "none"}, "run_times": {"this_property": ["Our DFT code, r²SCAN single point with Bader charges (11 atoms, 320 k-points): 38 s on 4 vCPUs (AMD EPYC)."]}}